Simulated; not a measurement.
{"formula": "CaB4O7", "space_group": "P2_1/c", "property": "relaxed structure and ground state", "method": {"name": "PBE", "program": "VASP 6.6.1", "in_general": "The crystal is relaxed with density functional theory in VASP, a plane-wave PAW code, using PBE, a GGA functional, with spin. DFT starts from a learned potential's guess (PET-MAD or PET-OMat) where that lies near the starting structure, and from the starting structure too where the guess goes far. A few collinear magnetic orders are tried wherever a moment survives, and the relaxation keeps the starting symmetry unless such an order lowers it. All this is at 0 K, for perfectly ordered crystals, without zero-point energy, spin–orbit coupling, a Hubbard U or long-range dispersion forces. VASP gives the energies, forces and stresses, and our own optimiser moves the atoms and the cell, with the stress corrected for the finite cutoff."}, "structure": {"cell": {"a": 7.939, "b": 9.933, "c": 14.564, "beta": 120.67}, "sites": [["Ca", "4e", 0.0067, 0.1132, 0.3425], ["Ca", "4e", 0.3521, 0.0828, 0.0578], ["B", "4e", 0.0822, 0.5727, 0.6827], ["B", "4e", 0.1314, 0.711, 0.5536], ["B", "4e", 0.2266, 0.1126, 0.8027], ["B", "4e", 0.2231, 0.1756, 0.2087], ["B", "4e", 0.2742, 0.6726, 0.8697], ["B", "4e", 0.2906, 0.5834, 0.0358], ["B", "4e", 0.2992, 0.1109, 0.6524], ["B", "4e", 0.437, 0.7102, 0.5425], ["O", "4e", 0.003, 0.151, 0.9228], ["O", "4e", 0.0761, 0.0292, 0.8031], ["O", "4e", 0.1268, 0.651, 0.0466], ["O", "4e", 0.1577, 0.2448, 0.2659], ["O", "4e", 0.1953, 0.044, 0.1791], ["O", "4e", 0.2172, 0.5762, 0.9171], ["O", "4e", 0.2138, 0.6722, 0.7629], ["O", "4e", 0.2628, 0.6377, 0.5408], ["O", "4e", 0.2696, 0.0418, 0.7247], ["O", "4e", 0.3088, 0.0565, 0.5702], ["O", "4e", 0.3105, 0.252, 0.6601], ["O", "4e", 0.3892, 0.7203, 0.4288], ["O", "4e", 0.4005, 0.1131, 0.9097], ["O", "4e", 0.4654, 0.6615, 0.0914]], "relaxed_in": "PBE", "starting_structure": "a measured one from the Crystallography Open Database", "before_relaxation": {"space_group": "P2_1/c", "cell": {"a": 7.85, "b": 9.95, "c": 14.381, "beta": 120.96}, "sites": [["Ca", "4e", 0.0176, 0.1179, 0.3476], ["Ca", "4e", 0.3633, 0.0809, 0.0667], ["B", "4e", 0.083, 0.568, 0.681], ["B", "4e", 0.131, 0.709, 0.551], ["B", "4e", 0.221, 0.108, 0.802], ["B", "4e", 0.224, 0.18, 0.208], ["B", "4e", 0.278, 0.673, 0.869], ["B", "4e", 0.29, 0.586, 0.035], ["B", "4e", 0.303, 0.106, 0.654], ["B", "4e", 0.436, 0.707, 0.541], ["O", "4e", 0.008, 0.147, 0.926], ["O", "4e", 0.069, 0.025, 0.802], ["O", "4e", 0.121, 0.654, 0.044], ["O", "4e", 0.149, 0.25, 0.261], ["O", "4e", 0.197, 0.049, 0.178], ["O", "4e", 0.219, 0.577, 0.916], ["O", "4e", 0.221, 0.668, 0.761], ["O", "4e", 0.259, 0.637, 0.538], ["O", "4e", 0.272, 0.037, 0.725], ["O", "4e", 0.31, 0.054, 0.57], ["O", "4e", 0.317, 0.248, 0.663], ["O", "4e", 0.386, 0.719, 0.426], ["O", "4e", 0.397, 0.11, 0.912], ["O", "4e", 0.471, 0.665, 0.093]]}}, "values": {"volume_Å3_per_atom": 10.29, "density_g_per_cm3": 2.63, "formation_energy_eV_per_atom": -2.606, "band_gap_eV": 5.64, "least_direct_gap_eV": 5.64, "magnetic_order": "none"}, "measured": ["The calculation began from the structure of COD 1531019 (Zayakina and Brovkin, Kristallografiya, 1977)."], "notes_on_the_results": {"notes": ["Relaxed CaB₄O₇: space group P2_1/c, 96 atoms in the primitive cell, 10.29 Å³ per atom, 2.63 g/cm³", "Neighbours: Ca1 has 8 O at 2.35 to 2.99 Å [1 more O at 3.47 Å]. Ca2 has 9 O (7 at 2.28 to 2.66 and 2 at 3.25 to 3.30 Å) [2 more O at 3.61 to 3.64 Å]. B1, B3, B6 and B8 have 4 O at 1.42 to 1.55 Å. B2, B4, B5 and B7 have 3 O at 1.35 to 1.41 Å. O1 and O13 have 2 B at 1.41 to 1.54 Å (117 to 129° apart) and 2 Ca at 2.39 to 2.63 Å. O2, O4, O6, O11 and O12 have 2 B at 1.37 to 1.52 Å (117 to 127° apart) and 1 Ca at 2.35 to 2.40 Å. O3 and O8 have 2 B (1 at 1.36 to 1.37 and 1 at 1.54 to 1.55 Å) (117 to 119° apart) and 1 Ca at 2.28 to 2.37 Å. O5 and O7 have 2 B at 1.36 to 1.48 Å (126 to 138° apart) and 1 Ca at 2.66 to 2.69 Å. O9 has 2 B at 1.37 and 1.51 Å (122° apart) and 2 Ca at 2.44 and 3.30 Å. O10 has 2 B at 1.35 and 1.46 Å (130° apart) and 1 Ca at 2.99 Å. O14 has 2 B at 1.42 and 1.43 Å (110° apart). The shortest Ca–B distance is 2.87 Å and Ca–Ca 3.88 Å.", "Formation energy: −2.606 eV per atom, from fcc Ca (space group Fm-3m), α-rhombohedral B (space group R-3m) and O₂ molecules.", "Magnetism: no moments survive from a start with parallel spins.", "Band gap (PBE): 5.64 eV, direct, at Γ."]}, "run_times": {"this_calculation": ["The learned potential PET-MAD, first guess at the structure, which DFT may not use (96 atoms): 63 s on 4 vCPUs (AMD EPYC).", "VASP, PBE single point, 2 runs (96 atoms): 51 min (24 k-points) and 74 min (6 k-points, spin-polarised, light settings) on 32 vCPUs (AMD EPYC).", "The learned potential PET-OMat, finite-difference Hessian to precondition DFT's relaxation (96 atoms): 71 s on 4 vCPUs (AMD EPYC).", "VASP, PBE relaxation (96 atoms, 6 k-points, 5 steps): 4.4 h on 32 vCPUs (AMD EPYC).", "VASP, PBE single point with band energies (96 atoms, 12 k-points, bands at 60 k-points): 52 min on 32 vCPUs (AMD EPYC).", "Together these used 236 vCPU-hours."]}}